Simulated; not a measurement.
{"material": "amorphous Si₀.₉Hf₀.₁O₂ on Si", "family": "amorphous insulators on silicon, germanium and other cubic channels", "design": {"channel": "Si", "host": "Si", "guest": "Hf", "share": 0.1, "nitrogen": 0}, "what": "band alignment of amorphous Si₀.₉Hf₀.₁O₂ and Si(001), as the mean of 10 stacks", "method": "A stack is periodic, with two abrupt interfaces on Si(001), and has no native oxide, interlayer, hydrogen or fixed charge. The insulator has just enough extra anions to take the electrons of the faces' cut bonds. The insulator was melted and quenched between the faces by the learned potential PET-MAD, with every mass set to 25 u, under restraints that keep the channel whole, its back bonds free of anions, the anions apart and the film unpolarised. Then r²SCAN relaxed it for up to about eight steps at one k-point, with the channel's inner planes held, and lined up the two sides by the potentials at their atoms. The insulator's edges are medians over 6 cells of the glass alone, which PET-MAD quenched and r²SCAN relaxed. They are from PBE0 with 1/ε∞ of exact exchange, in one snapshot of PET-MAD's zero-point and 300 K vibrations. The channel's edges are HSE06's at r²SCAN's lattice, with the valence edge raised as spin–orbit coupling raises r²SCAN's. The code is our DFT code, but for the channel's lattice and spin–orbit shift and the glass's ε∞, which are VASP's. The optical permittivity is from r²SCAN in VASP.", "check_against_measurements": {"summary": "This method failed its check, against internal photoemission from one group on 12 channels and photoemission from seven groups on silicon. Between channels, a change in the insulator's conduction edge over the channel's valence edge was 0.68 eV off (root mean square), where 0.5 was allowed and predicting no change gives 0.70. A change of insulator was 0.69 eV off for electrons, against 0.64, and 0.87 for holes, against 0.92. Without silica, both were about twice as far off as predicting no change. Against internal photoemission, the conduction edges of insulators other than silica lay 0.5 eV too low on silicon, on average, and 0.5 eV too high on germanium. Barriers for holes were 0.7 eV too high on average, and Al₂O₃'s and HfO₂'s on silicon 0.9 to 2.3 eV too high. Nine of the alloy channels weren't compared, SiGe among them. The channel's gap, which the barrier for electrons subtracts, is unchecked, as are the density, the permittivity and the bonds.", "properties": {}}, "caveats": ["The potential feels no long-range field, and it sets where the ions near the interface end up, and so the interface's dipole. Melting eight pairs again in r²SCAN moved their mean barriers by up to 0.7 eV, and the standard errors leave that out.", "A stack has a gap if r²SCAN gives it over 0.3 eV at its one k-point. The others are averaged in, and the mean is unsound if they are the majority.", "By our own rule, a cell is partly crystallised if its cations' strongest Bragg peak is over half a perfect crystal's. Glassy ones have 0.15 to 0.4 of it, and some lie between.", "The hybrid's gaps of these glasses can miss those of real films by about 2 eV either way. Silica's is 9.9 eV against a measured 8.9 (Afanas'ev and Stesmans, 2000)."], "against_photoemission": "This very pair wasn't compared. In the check's SiO₂ on Si, the insulator's conduction edge over the channel's valence edge is 0.11 eV below the median of 3 series of measurements (whose values span 0.2 eV), and the barrier for holes is 1.13 eV above the median of 5 series of measurements (whose values span 0.5 eV). This design may miss by another amount.", "percent_of_stacks_with_a_gap": 80.0, "channel_gap_ev": 1.117, "values": {"electron_barrier_ev": 2.596, "hole_barrier_ev": 5.419, "insulator_gap_ev": 9.132, "density_g_cm3": 2.778, "optical_permittivity": 2.253}, "standard_errors_of_sampling": {"electron_barrier_ev": 0.326, "hole_barrier_ev": 0.363, "insulator_gap_ev": 0.124, "density_g_cm3": 0.078, "optical_permittivity": 0.043}, "standard_deviation_between_stacks_ev": 1.006, "with_the_glass_edges_from": {"r2scan": {"electron_barrier_ev": 1.671, "hole_barrier_ev": 3.14}, "hse06": {"electron_barrier_ev": 1.972, "hole_barrier_ev": 3.984}, "dielectric_dependent_pbe0_at_rest": {"electron_barrier_ev": 2.979, "hole_barrier_ev": 5.649}}, "partly_crystallised_but_counted_with_the_rest": {"stacks": "0 of 10", "cells_of_the_glass": "0 of 6"}, "definitions": "The barrier for holes is the channel's valence edge less the insulator's, and that for electrons is the insulator's conduction edge less the channel's. By our own rule, the glass's valence edge passes over one filled level for every 20 anions, which in oxides usually puts it 0.2 to 0.7 eV under the highest, and with nitrogen can put it further. Its conduction edge passes over up to as many empty levels that are spread over fewer than ten atoms.", "run_times": ["r²SCAN and HSE06 on the channel's crystal in our DFT code (8 atoms): 26 s on 16 vCPUs (Intel Xeon).", "melt, quench and vibrations of the glass with PET-MAD, 6 runs (114 atoms): 2,569 to 2,647 s each on 4 vCPUs (AMD EPYC).", "r²SCAN relaxation of the glass in our DFT code, 6 runs (114 atoms): 123 to 323 s each on 16 vCPUs (AMD EPYC, Intel Xeon).", "levels of the glass in our DFT code, once with HSE06 and twice with dielectric-dependent PBE0, 6 runs (114 atoms): 223 to 369 s each on 16 vCPUs (AMD EPYC, Intel Xeon).", "melt and quench of the insulator on the channel with PET-MAD, 10 runs (230 atoms): 730 to 1,967 s each on 16 vCPUs (AMD EPYC, Intel Xeon).", "r²SCAN relaxation of the stack in our DFT code, 10 runs (230 atoms): 109 to 243 s each on 16 vCPUs (AMD EPYC, Intel Xeon)."]}